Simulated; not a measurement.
{"formula": "BaBiBO4", "space_group": "P2_1/m", "property": "spin–orbit splittings at the band edges", "method": {"name": "r²SCAN with spin–orbit coupling", "program": "dft", "known_error": "In our tests on 11 semiconductors with no atom heavier than tellurium, r²SCAN's split-off energies were typically 5% under the measured ones (in Carrier and Wei, arXiv:cond-mat/0403409), while its gaps are usually too narrow, and its spin splittings have had only one test against measurement (Sakano et al., arXiv:1205.3005)."}, "notes": ["The bands, and so the gap, were made self-consistent with spin–orbit coupling, with no atom moved.", "The crystal has an inversion, which with time reversal keeps every level twofold, so no band's spins are split.", "Coordinates of k are in the reciprocal axes of the conventional cell.", "The remaining notes are on the crystal's structure and ground state.", "With spin–orbit coupling a gap in r²SCAN is usually too narrow, so it needn't be nearer the real one than the gap without."], "caution": "The crystal's structure or ground state is in some doubt; see the notes after the results.", "values": {"r²SCAN_gap_without_the_coupling_eV": 3.03, "r²SCAN_gap_with_the_coupling_eV": 2.83, "valence_top_at": "near k = (0.5, 0.21, 0)", "conduction_bottom_at": "near k = (0.5, 0.33, −0.5)", "valence_spin_splitting_meV": 0, "valence_spin_splitting_coefficient_α_eV_Å": 0, "conduction_spin_splitting_meV": 0, "conduction_spin_splitting_coefficient_α_eV_Å": 0}, "structure": {"cell": {"a": 5.831, "b": 5.291, "c": 7.359, "beta": 112.97}, "sites": [["Ba", "2e", 0.2058, 0.25, 0.4595], ["Bi", "2e", 0.2712, 0.25, 1.0064], ["B", "2e", 0.7541, 0.25, 0.7962], ["O", "2e", 0.9109, 0.25, 0.0194], ["O", "2e", 0.921, 0.25, 0.6873], ["O", "4f", 0.4053, 0.522, 0.2509]], "relaxed_in": "r²SCAN", "starting_structure": "a calculated one from the Alexandria database"}, "ground_state": {"method": "r²SCAN", "program": "dft", "energy_above_hull_meV_per_atom": 79, "magnetic_order": "none"}, "notes_on_the_results": {"notes": ["Without the coupling, neither edge is a threefold level that lies clear of the other bands, so no split-off energy is given.", "The remaining notes are on the crystal's structure and ground state.", "The crystal lies 79 meV per atom above another structure of this formula, one from the Materials Project in space group Pnma.", "Without spin–orbit coupling, a wide gap in r²SCAN of an oxide of Bi is typically within about 10% of the measured edge of absorption."]}, "run_times": {"this_property": ["r²SCAN+SOC single point with band energies (14 atoms, 48 k-points, with a search for the band edges over many further k-points): 12 s on 16 vCPUs (AMD EPYC)."]}}